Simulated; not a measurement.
{"formula": "K4La3ScS8", "space_group": "R-3m", "property": "Bader charges", "method": {"name": "r²SCAN+rVV10, with Bader's analysis of the density", "program": "our DFT code", "known_error": "In our tests on over 100 crystals, our DFT code's and VASP's mean charges of an element differed by 0.01 e in the median, and by about 0.3 e at most, in perchlorates, where our DFT code's match a calculation with all the electrons."}, "notes": ["A Bader charge is not an oxidation state: in a salt it's usually smaller, and in an alloy it also counts how the atoms share the space.", "Our own script averages the atoms' charges, and gives any maximum of the density on a bond between two like atoms of a non-metal or metalloid to those atoms.", "The remaining notes are on the crystal's structure and ground state.", "The gap in r²SCAN+rVV10 is typically 20 to 30% too narrow, by our tests."], "structure": {"cell": {"a": 8.326, "c": 21.782}, "sites": [["K", "3a", 0, 0, 0], ["K", "9e", 0.5, 0, 0], ["La", "9d", 0.5, 0, 0.5], ["Sc", "3b", 0, 0, 0.5], ["S", "6c", 0, 0, 0.2386], ["S", "18h", 0.1557, 0.8443, 0.5679]], "relaxed_in": "r²SCAN+rVV10", "starting_structure": "a calculated one from the Alexandria database"}, "values": {"mean_charges_e": {"K": 0.81, "La": 1.91, "Sc": 1.92, "S": -1.36}, "mean_basin_volumes_Å3": {"K": 21.3, "La": 21.2, "Sc": 11.0, "S": 34.5}}, "ground_state": {"method": "r²SCAN+rVV10", "program": "our DFT code", "energy_above_hull_meV_per_atom": 32, "magnetic_order": "none"}, "run_times": {"this_property": ["Our DFT code, r²SCAN+rVV10 single point with Bader charges (16 atoms, 108 k-points): 42 s on 4 vCPUs (Intel Xeon)."]}}